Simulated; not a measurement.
{"formula": "Y2NiTiO6", "space_group": "P2_1/c", "property": "refractive index and optical absorption", "method": {"name": "r²SCAN+U by independent particles, moved to HSE06's gap, without excitons, local fields, phonons or spin–orbit coupling", "program": "dft", "known_error": "We have no test on magnets, and in our tests on 54 other crystals with direct gaps over 1.2 eV, it missed the refractive index measured below the gap by 3% on average."}, "notes": ["In a magnet one shift for all transitions is crude, and those within an ion's own shell, which colour many such crystals, are missing.", "The onsets share the error of HSE06's gap. In our tests on 44 magnetic insulators of 3d metals, HSE06 missed the measured gap, mostly an edge of absorption, by 0.7 eV on average, and was usually too wide.", "The remaining notes are on the crystal's structure and ground state.", "In our tests on oxides of divalent Mn or Ni, the gap in r²SCAN with a U was mostly too narrow, by up to 1.8 eV.", "r²SCAN+U can choose the wrong magnetic order, or give one to a crystal that really has none."], "values": {"refractive_index_at_long_wavelengths": 2.13, "electronic_permittivity": 4.53, "refractive_index_at_589_nm": 2.18, "refractive_index_at_589_nm_by_polarisation": {"at 17° from c": 2.15, "at 18° from a": 2.19, "along b": 2.2}, "birefringence_at_long_wavelengths": 0.046, "birefringence_at_589_nm": 0.051, "abbe_number": 29, "onset_of_direct_absorption_at_1_per_μm_eV": 4.58, "onset_above_band_gap_eV": 0.15, "onset_of_direct_absorption_at_10_per_μm_eV": 4.7, "direct_absorption_at_589_nm_per_μm": 0, "efficiency_of_an_ideal_solar_cell_0.5_μm_thick_by_direct_absorption_percent": 0.0}, "structure": {"cell": {"a": 5.277, "b": 5.607, "c": 9.194, "beta": 124.26}, "sites": [["Y", "4e", 0.2286, 0.0702, 0.7481], ["Ni", "2a", 0, 0, 0], ["Ti", "2d", 0.5, 0, 0.5], ["O", "4e", 0.1441, 0.1868, 0.4451], ["O", "4e", 0.256, 0.7047, 0.4388], ["O", "4e", 0.3707, 0.0422, 0.2562]], "relaxed_in": "r²SCAN+U (U = 2.4 eV on Ni and 1.4 eV on Ti)", "starting_structure": "a calculated one from the Alexandria database"}, "ground_state": {"method": "r²SCAN+U", "program": "dft", "energy_above_hull_meV_per_atom": 0, "magnetic_order": "antiferromagnetic"}, "notes_on_the_results": {"notes": ["Every transition is moved up by 1.05 eV, which makes the least direct gap 4.43 eV, as in HSE06. That is also its band gap.", "The transition across r²SCAN+U's least direct gap is weak: its Kane energy 2|p|²/m is 0.02 eV, as a mean over polarisations. The first transition at that point whose mean Kane energy is 1 eV or more lies 1.03 eV higher.", "The polarisations' onsets lie close together: their spread, from where one reaches 1 per μm to where all do, is 0.05 eV.", "Up to 11 eV, the mean ε₂, smoothed by 0.1 eV, has peaks of 4.0 at 6.2 eV and 6.4 at 9.2 eV."]}, "run_times": {"this_property": ["HSE06 single point with band energies (40 atoms, 12 k-points, bands at 7 k-points, spin-polarised): 3.3 min on 16 vCPUs (Intel Xeon).", "r²SCAN+U single point with independent-particle optics (40 atoms, 96 k-points, 360 bands, k·p interpolation between the k-points, spin-polarised): 6.1 min on 16 vCPUs (Intel Xeon).", "r²SCAN+U single point with independent-particle optics (40 atoms, 96 k-points, 1 k-point for the optics, 139 empty bands, spin-polarised): 2.6 min on 16 vCPUs (Intel Xeon).", "Together these used 3.2 vCPU-hours."]}}